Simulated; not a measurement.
{"formula": "Ti3Nb2In", "space_group": "P4/mmm", "property": "altermagnetism and spin splitting", "method": {"name": "r²SCAN", "program": "dft", "known_error": "Its classing of a given order agreed with a second analysis for all 137 antiferromagnets in our tests, so it is as sure as the calculated order and structure."}, "notes": ["The remaining notes are on the crystal's structure and ground state.", "r²SCAN can give a metal moments that are too large, or that the real one lacks, and can choose the wrong order."], "structure": {"cell": {"a": 3.345, "c": 9.814}, "sites": [["Ti", "1a", 0, 0, 0], ["Ti", "2g", 0, 0, 0.3175], ["Nb", "2h", 0.5, 0.5, 0.1647], ["In", "1d", 0.5, 0.5, 0.5]], "relaxed_in": "r²SCAN", "starting_structure": "a calculated one from the Alexandria database"}, "values": {"is_altermagnet": false, "largest_spin_moment_within_a_sphere_μB": 0.98}, "ground_state": {"method": "r²SCAN", "program": "dft", "energy_above_hull_meV_per_atom": 39, "magnetic_order": "antiferromagnetic"}, "notes_on_the_results": {"notes": ["In the calculated order, spins are opposed in all of the Ti1–Ti2 pairs at 3.12 Å and in all of the Ti1–Ti1 pairs at 3.35 Å. An element's sites are numbered as they come in the structure. The real crystal's pattern can be another.", "It isn't an altermagnet, since a translation takes one spin's atoms to the other's, which makes the two spins' bands the same at every k-point. None of the orders that were searched is one."]}}